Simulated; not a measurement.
{"formula": "Zn2PdO4", "space_group": "Imma", "property": "elastic stiffness", "method": {"name": "r²SCAN, from the stresses under strains of about 1% with the atoms relaxed, at 0 K", "program": "dft", "known_error": "In our tests of r²SCAN on semiconductors and insulators without moments, the bulk modulus was typically 6% from the measured one (167 crystals), and the shear modulus 4%, mostly too high (57)."}, "notes": ["The constants are the independent ones, in Voigt's notation, with x along a and y in the plane of a and b.", "The first three moduli are a polycrystal's, as Hill's means of Reuss's and Voigt's bounds, and they give the sound speeds and the Debye temperature. The hydrostatic bulk modulus is a single crystal's, in the limit of zero pressure. The minimum conductivity is Cahill's estimate of what vibrations alone would carry in the same solid fully disordered, at high temperature, and isn't the crystal's.", "An elastically stable crystal can still have unstable vibrations.", "The remaining notes are on the crystal's structure and ground state.", "The gap of an oxide of Zn, Cd, In or tetravalent Sn in r²SCAN is often half the real one."], "caution": "The crystal's structure or ground state is in some doubt; see the notes after the results.", "structure": {"cell": {"a": 5.881, "b": 6.044, "c": 8.653}, "sites": [["Zn", "4c", 0.25, 0.25, 0.25], ["Zn", "4e", 0, 0.25, 0.6475], ["Pd", "4a", 0, 0, 0], ["O", "8h", 0, 0.0176, 0.2315], ["O", "8i", 0.2284, 0.25, -0.0008]], "relaxed_in": "r²SCAN", "starting_structure": "a guess, made by putting other elements into another crystal's structure, and relaxing or resizing it with learned potentials"}, "values": {"bulk_modulus_GPa": 169, "shear_modulus_GPa": 57.5, "young_modulus_GPa": 155, "poisson_ratio": 0.35, "elastically_stable": true, "elastic_constants_GPa": {"C11": 231, "C12": 106, "C13": 137, "C22": 309, "C23": 140, "C33": 220, "C44": 74.1, "C55": 61.6, "C66": 39.9}, "density_g_per_cm3": 6.5, "hydrostatic_bulk_modulus_GPa": 167, "bulk_modulus_bounds_GPa": [167, 170], "shear_modulus_bounds_GPa": [54.8, 60.2], "universal_anisotropy_index": 0.51, "bulk_over_shear_modulus": 2.93, "young_moduli_along_x_y_z_GPa": [144, 217, 115], "linear_compressibilities_along_x_y_z_per_TPa": [2.4, 1.45, 2.13], "longitudinal_sound_speed_km_per_s": 6.14, "transverse_sound_speed_km_per_s": 2.97, "mean_sound_speed_km_per_s": 3.34, "debye_temperature_K": 447, "minimum_lattice_thermal_conductivity_W_per_m_K": 1.4}, "ground_state": {"method": "r²SCAN", "program": "dft", "energy_above_hull_meV_per_atom": 19, "magnetic_order": "none"}, "notes_on_the_results": {"notes": ["The remaining notes are on the crystal's structure and ground state.", "The crystal lies 19 meV per atom above another structure of this formula, one from Alexandria in space group P4_122."]}, "run_times": {"this_property": ["r²SCAN relaxation in a fixed cell for the elastic constants, 6 runs (14 atoms, 12×12×12 k-mesh): from 1.9 min (4 steps) to 3.1 min (5 steps) on 16 vCPUs (AMD EPYC), summing to 14 min."]}}